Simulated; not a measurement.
{"formula": "C11H24BrNO2", "space_group": "P-1", "property": "effective masses", "method": {"name": "r²SCAN+rVV10 without spin–orbit coupling or phonons, as the bare bands' conductivity masses, averaged over each edge's carriers at 300 K", "program": "The DFT code and BoltzTraP2 26.3.1"}, "notes": ["A carrier's mass is the harmonic mean over directions.", "The distance to the next band is the least at one k-point, among the states within 0.1 eV of the edge.", "A density-of-states mass gives the effective density of states at 300 K, and can lie under the conductivity mass where a band isn't parabolic.", "Values are capped at 50 mₑ. A heavier mass is only rough, and the interpolation's noise can make it far too light.", "Coordinates of k are in the reciprocal axes of the conventional cell.", "The remaining notes are on the crystal's structure and ground state.", "In a crystal of molecules, the gap in r²SCAN+rVV10 was typically 35 to 45% narrower than by G₀W₀ in our tests."], "structure": {"cell": {"a": 6.923, "b": 7.204, "c": 13.491, "alpha": 85.09, "beta": 86.07, "gamma": 79.95}, "sites": [["C", "2i", 0.0337, 0.2875, 0.3027], ["C", "2i", 0.0439, 0.2205, 0.4129], ["C", "2i", 0.0653, 0.2548, 0.0888], ["C", "2i", 0.0935, 0.8249, 0.7463], ["C", "2i", 0.2027, 0.916, 0.9026], ["C", "2i", 0.2049, 0.2359, 0.5741], ["C", "2i", 0.1947, 0.304, 0.4641], ["C", "2i", 0.263, 0.579, 0.8678], ["C", "2i", 0.3612, 0.3088, 0.6273], ["C", "2i", 0.3919, 0.9708, 0.8575], ["C", "2i", 0.4307, 0.7748, 0.4079], ["H", "2i", 0.0228, 0.5609, 0.7052], ["H", "2i", 0.0242, 0.9735, 0.745], ["H", "2i", 0.0369, 0.2809, 0.0099], ["H", "2i", 0.0601, 0.2764, 0.6119], ["H", "2i", 0.1009, 0.744, 0.5487], ["H", "2i", 0.0819, 0.0659, 0.4205], ["H", "2i", 0.0878, 0.0413, 0.8982], ["H", "2i", 0.1207, 0.3731, 0.1151], ["H", "2i", 0.1675, 0.1235, 0.1029], ["H", "2i", 0.1598, 0.4588, 0.4564], ["H", "2i", 0.1824, 0.266, 0.2683], ["H", "2i", 0.1927, 0.4708, 0.8408], ["H", "2i", 0.2399, 0.8148, 0.7098], ["H", "2i", 0.2224, 0.868, 0.9812], ["H", "2i", 0.2358, 0.0807, 0.5804], ["H", "2i", 0.2864, 0.5484, 0.9471], ["H", "2i", 0.3385, 0.2661, 0.425], ["H", "2i", 0.3418, 0.2746, 0.7076], ["H", "2i", 0.3398, 0.4637, 0.6165], ["H", "2i", 0.3216, 0.7263, 0.3663], ["H", "2i", 0.4012, 0.5896, 0.8262], ["H", "2i", 0.4027, 0.7364, 0.4871], ["H", "2i", 0.4087, 0.9291, 0.397], ["H", "2i", 0.5455, 0.166, 0.8719], ["O", "2i", 0.4199, 0.1238, 0.8993], ["O", "2i", 0.5015, 0.8905, 0.795], ["N", "2i", 0.1265, 0.7643, 0.8556], ["Br", "2i", 0.2032, 0.7035, 0.1605]], "relaxed_in": "r²SCAN+rVV10", "starting_structure": "a measured one from the Crystallography Open Database"}, "values": {"electron_mass_mₑ": 10, "electron_masses_by_direction_mₑ": {"at 3° from a": 3.8, "at 20° from [011]": "over 50", "at 15° from [01−1]": "over 50"}, "electron_density_of_states_mass_mₑ": 7.5, "effective_density_of_conduction_states_at_300_K_per_cm3": 5.1e+20, "conduction_bottom_at": "zone-boundary point k = (0, 0.5, 0.5)", "distance_to_the_next_conduction_band_eV": 0.07, "hole_mass_mₑ": "over 50", "hole_masses_by_direction_mₑ": {"at 9° from [110]": 34, "at 11° from [1−10]": "over 50", "normal to the ab plane": "over 50"}, "hole_density_of_states_mass_mₑ": 19, "effective_density_of_valence_states_at_300_K_per_cm3": 2.1e+21, "valence_top_at": "near k = (0.13, 0.3, −0.09)", "distance_to_the_next_valence_band_eV": 0.0}, "ground_state": {"method": "r²SCAN+rVV10", "program": "dft", "energy_above_hull_meV_per_atom": 102, "magnetic_order": "none"}, "notes_on_the_results": {"notes": ["Electrons, whose edge lies at the zone-boundary point k = (0, 0.5, 0.5): 3.83 mₑ at 3° from a, 58 at 20° from [011] and 63 at 15° from [01−1], with a harmonic mean of 10.2. Their density-of-states mass, with all bands and valleys, is 7.47 mₑ. At the edge's own wavevector, the next band lies 0.18 eV higher. Among the states within 0.1 eV of the edge, that vertical distance falls to about 0.07 eV.", "Holes, whose edge lies at a point near k = (0.13, 0.3, −0.09): 34.1 mₑ at 9° from [110], 74 at 11° from [1−10] and 530 normal to the ab plane, with a harmonic mean of 67. Their density-of-states mass, with all bands and valleys, is 19.2 mₑ. At the edge's own wavevector, the next band lies 0.06 eV lower. Among the states within 0.1 eV of the edge, that vertical distance falls to zero.", "The remaining notes are on the crystal's structure and ground state.", "Its volume ends 8% smaller than in the measured structure from which it began. The calculation leaves out thermal and zero-point expansion."], "on_the_method": {"known_error": "We have no test on crystals of molecules or on bands as narrow as its electrons' and holes', whose masses depend strongly on the functional, and whose real carriers often hop as small polarons."}}, "run_times": {"this_property": ["r²SCAN+rVV10 single point with band energies, 5 runs (78 atoms, 16 k-points): from 12 s (bands at 1 k-point) to 1.9 min (bands at 320 k-points) on 16 vCPUs (Intel Xeon), summing to 4.6 min.", "BoltzTraP2, band interpolation and Boltzmann transport (78 atoms, 8 bands, 237 irreducible k-points): 3 s on 4 vCPUs (Intel Xeon).", "Together these used 73 vCPU-minutes."]}}